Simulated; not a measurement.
{"formula": "BaCa2V2O8", "space_group": "R-3", "property": "spin–orbit splittings at the band edges", "method": {"name": "r²SCAN with spin–orbit coupling", "program": "dft", "known_error": "In our tests on 11 semiconductors with no atom heavier than tellurium, r²SCAN's split-off energies were typically 5% under the measured ones (in Carrier and Wei, arXiv:cond-mat/0403409), while its gaps are usually too narrow, and its spin splittings have had only one test against measurement (Sakano et al., arXiv:1205.3005)."}, "notes": ["The bands, and so the gap, were made self-consistent with spin–orbit coupling, with no atom moved.", "The crystal has an inversion, which with time reversal keeps every level twofold, so no band's spins are split.", "Coordinates of k are in the reciprocal axes of the conventional cell.", "The remaining notes are on the crystal's structure and ground state.", "In our tests on thirteen oxides of pentavalent V, the gap in r²SCAN was from 13% narrower than the measured one to 30% wider, and more often wider."], "values": {"r²SCAN_gap_without_the_coupling_eV": 4.15, "r²SCAN_gap_with_the_coupling_eV": 4.15, "valence_top_at": "near k = (0.21, −0.08, 1.29)", "conduction_bottom_at": "zone-boundary point k = (0.5, 0, 0.5)", "valence_spin_splitting_meV": 0, "valence_spin_splitting_coefficient_α_eV_Å": 0, "conduction_spin_splitting_meV": 0, "conduction_spin_splitting_coefficient_α_eV_Å": 0}, "structure": {"cell": {"a": 5.562, "c": 19.838}, "sites": [["Ba", "3a", 0, 0, 0], ["Ca", "6c", 0, 0, 0.199], ["V", "6c", 0, 0, 0.4115], ["O", "6c", 0, 0, 0.3264], ["O", "18f", 0.0096, 0.4191, 0.2269]], "relaxed_in": "r²SCAN", "starting_structure": "a calculated one from the Open Quantum Materials Database"}, "ground_state": {"method": "r²SCAN", "program": "dft", "energy_above_hull_meV_per_atom": 0, "magnetic_order": "none"}, "notes_on_the_results": {"notes": ["Without the coupling, neither edge is a threefold level that lies clear of the other bands, so no split-off energy is given."]}, "run_times": {"this_property": ["r²SCAN+SOC single point with band energies (13 atoms, 4×4×4 k-mesh, with a search for the band edges over many further k-points): 9 s on 16 vCPUs (AMD EPYC)."]}}